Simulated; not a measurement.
{"formula": "RuRh4", "space_group": "R-3m", "property": "relaxed structure and formation energy", "method": {"name": "r²SCAN", "program": "dft", "known_error": "On alloys and other crystals with few anions or none in our tests, it missed measured formation enthalpies by 0.05 eV per atom and volumes by 1.5% on average. Its competing phases and elements may have used any of our builds. Put on one zero, their energies agreed within 0.13 meV per atom in nine of ten, but about one magnetic run in fifty ended in another state."}, "notes": ["A learned potential took the relaxation's first steps, and DFT finished it. No distortion of lower symmetry was looked for, except any that an order of spins or orbitals brings, so the crystal may be unstable against one.", "The hull is built from a list of measured and predicted phases of these elements, in the same method. Most of those were relaxed by a learned potential and then loosely by DFT, which in a few left the potential's cell as it was.", "In our tests the cohesive energies of 22 transition metals missed by 0.4 eV per atom on average, and a compound carries its elements' errors in proportion.", "The states at the Fermi level are averaged over about 0.1 eV.", "A label such as Rh1 counts that element's sites, in the structure's order.", "The formation energy is relative to hcp Ru and fcc Rh.", "Our list of phases has no other structure of this formula, so none was compared.", "The relaxed crystal is itself among the listed phases, one from the Materials Project."], "values": {"formation_energy_eV_per_atom": 0.014, "energy_above_hull_meV_per_atom": 18, "cohesive_energy_eV_per_atom": 5.6, "band_gap_eV": 0.0, "states_at_fermi_level_per_eV_per_atom": 1.16, "unenhanced_sommerfeld_coefficient_mJ_per_K2_per_mol_of_atoms": 2.75, "density_g_per_cm3": 12.45, "volume_Å3_per_atom": 13.67, "magnetic_order": "none", "dimensions_of_bonding": 3, "is_polar": false, "nearest_neighbours_Å": {"Ru–Rh": 2.66, "Rh–Rh": 2.68}, "neighbours": {"Ru": "6 Rh at 2.66 Å and 6 Ru at 2.68 Å [cuboctahedron]", "Rh1": "12 Rh (9 at 2.68 and 3 at 2.72 Å) [cuboctahedron]", "Rh2": "3 Ru at 2.66 Å and 9 Rh (6 at 2.68 and 3 at 2.72 Å) [cuboctahedron]"}, "lowest_mixture_of_other_formulas": [{"formula": "RuRh8", "space_group": "I4/mmm", "share_of_atoms": 0.771, "formation_energy_eV_per_atom": -0.002, "structure_is_from": "Alexandria"}, {"formula": "RuRh", "space_group": "P-3m1", "share_of_atoms": 0.229, "formation_energy_eV_per_atom": -0.008, "structure_is_from": "Alexandria"}], "energy_above_that_mixture_meV_per_atom": 18}, "measured": ["Measured on Rh0.8Ru0.2 (alloy, Fm-3m): Sommerfeld coefficient 4.59 mJ/(K²·mol of atoms) (low-temperature specific heat)."], "structure": {"cell": {"a": 2.682, "c": 32.932}, "sites": [["Ru", "3a", 0, 0, 0], ["Rh", "6c", 0, 0, 0.1999], ["Rh", "6c", 0, 0, 0.399]], "relaxed_in": "r²SCAN", "before_relaxation": {"source": "a calculated one from the Materials Project", "space_group": "R-3m", "cell": {"a": 2.723, "c": 33.143}, "sites": [["Ru", "3a", 0, 0, 0], ["Rh", "6c", 0, 0, 0.1998], ["Rh", "6c", 0, 0, 0.3989]]}}, "notes_on_the_results": {"notes": ["No lower state came from starting with parallel or opposed spins."]}, "run_times": {"relaxation_and_ground_state": ["r²SCAN single point, 18 runs: from 4 s (5 atoms, 169 k-points, spin-polarised) to 63 s (10 atoms, 392 k-points, spin-polarised, light settings) on 4 vCPUs, summing to 6.2 min.", "r²SCAN relaxation (5 atoms, 675 k-points, 5 steps): 8 s on 4 vCPUs (AMD EPYC 9R45).", "r²SCAN single point with band energies (5 atoms, 675 k-points, bands at 315 k-points): 73 s on 4 vCPUs (AMD EPYC 7R43).", "Together these used 30 vCPU-minutes."]}}